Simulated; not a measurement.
{"material": "amorphous Hf₅₁Al₃₀La₁₉ oxide", "family": "amorphous high-κ oxides", "design": {"base": "Hf", "second": "La", "second_percent": 19, "third": "Al", "third_percent": 30, "fourth": null, "fourth_percent": 0, "nitrogen": 0}, "nominal_atomic_percent": {"Al": 10.89, "Hf": 18.51, "La": 6.9, "O": 63.7}, "method": "One cell of this glass, which learned potentials quenched from the melt and DFT then relaxed. One cell's values scatter about the glass's. Springs kept the hot anions from pairing. So fast a quench leaves more disorder than a real glass has, and the composition may really crystallise or unmix. VASP then calculated the cells in r²SCAN+rVV10 at one k-point, without spin. A cell counts as relaxed if no force is over 0.15 eV/Å. A learned potential proposes how the ions follow a strain or a field, and directions in which it slides are pinned. That can leave one cell's modulus a fifth too high. The moduli are Voigt's averages, an upper bound. Neighbours are counted within 1.32 times the cation's usual distance to its three nearest anions, and their means are over the cations. The mean bond length averages each kind of bond's median. The formation energy is from the elements' crystals and molecules, whose runs had their own cutoff and k-meshes, with no correction. The electrons' responses are plain r²SCAN's. The spectrum is of independent electrons on a finer mesh, with the empty bands raised by HSE06's shift. Tauc's line is fitted where α is 30,000 to 200,000 per cm, and no gap is given where it ends well below the cells' lowest transitions. The index is at 633 nm, from ε∞ in a finite field, with that spectrum's dispersion.", "check_against_measurements": {"summary": "Against measurements on dense films and bulk glasses of oxides and oxynitrides, this method's mean error, and its root-mean-square error in a change, were: density 1% low and 5% (45 cases); Young's modulus 18% low and 21% (29 cases); index 1% high and 3% (34 cases); dielectric constant κ 3% low and 37% (76 cases); Tauc gap 13% low and 23% (31 cases, and 1 with no value). Over amorphous materials of all sorts, they were 1% high and 2% for 50 bond lengths, and 1% high and 13% for 53 coordination numbers. No formation energy or thermal conductivity was compared.", "properties": {"density": {"bar": "met", "least_change_taken_as_resolved": "12%"}, "Young's modulus": {"bar": "missed, with an error in a change of 21% (23% among films), against a bar of 11% and 64% for predicting no change", "least_change_taken_as_resolved": "26%"}, "refractive index": {"bar": "missed, with an error in a change of 4.1% among films, against a bar of 3.5% and 19% for predicting no change", "least_change_taken_as_resolved": "7%"}, "dielectric constant κ": {"bar": "missed, with an error in a change of 37% (45% among films), against a bar of 15% and 90% for predicting no change", "least_change_taken_as_resolved": "57%"}, "Tauc gap": {"bar": "missed, with an error in a change of 23%, against a bar of 9% and 39% for predicting no change", "least_change_taken_as_resolved": "26%"}, "mean bond length": {"bar": "missed, with an error in a change of 2.7% among films, against a bar of 2% and 22% for predicting no change", "least_change_taken_as_resolved": "4%"}, "mean coordination number": {"bar": "missed, with an error in a change of 13% (15% among films), against a bar of 10% and 69% for predicting no change", "least_change_taken_as_resolved": "17%"}}}, "atoms_in_the_cell": {"Al": 11, "Hf": 19, "La": 7, "O": 65}, "density_g_per_cm3": 7.368, "youngs_modulus_gpa": 142.068, "mean_coordination": 6.0, "mean_bond_length_angstrom": 2.111, "formation_energy_ev_per_atom": -3.637, "static_dielectric_constant": 16.595, "refractive_index": 1.984, "tauc_gap_ev": 5.72, "bulk_modulus_gpa": 131.436, "shear_modulus_gpa": 53.82, "electronic_dielectric_constant": 3.839, "hse06_gap_between_levels_at_gamma_ev": 5.623, "failures": [], "structure_from_the_learned_potential": {"cubic_cell_side_angstrom": 10.898, "positions_angstrom": {"Al": [[8.564, 9.889, 7.519], [10.831, 9.628, 4.867], [3.797, 10.323, 9.294], [7.598, 5.741, 4.61], [7.668, 4.99, 10.098], [2.999, 7.117, 2.406], [5.196, 1.73, 0.195], [6.919, 5.815, 7.487], [10.865, 0.743, 7.617], [9.613, 6.966, 6.156], [5.409, 3.385, 6.134]], "Hf": [[4.251, 2.223, 2.991], [2.673, 4.548, 4.577], [0.687, 8.629, 7.863], [8.225, 2.738, 7.599], [8.219, 0.455, 10.652], [8.623, 8.917, 2.874], [1.61, 10.248, 2.662], [2.356, 7.677, 5.386], [10.222, 3.559, 10.585], [2.885, 2.599, 8.739], [5.46, 7.729, 9.539], [6.546, 6.48, 1.849], [10.893, 2.283, 3.111], [3.403, 5.633, 7.702], [0.913, 0.688, 10.667], [7.302, 3.008, 2.054], [0.058, 3.851, 6.624], [6.047, 0.381, 8.074], [2.211, 8.122, 10.524]], "La": [[5.883, 8.303, 5.716], [3.708, 4.722, 0.387], [5.244, 9.88, 1.669], [2.706, 0.329, 5.839], [9.053, 7.91, 10.265], [10.625, 6.005, 2.554], [7.929, 0.835, 4.769]], "O": [[7.421, 1.569, 9.046], [10.724, 3.856, 1.664], [2.491, 4.548, 9.125], [7.369, 4.365, 8.425], [9.256, 2.97, 5.873], [2.966, 3.78, 2.68], [1.712, 9.441, 4.527], [1.973, 4.548, 6.479], [9.158, 0.662, 7.147], [9.497, 8.4, 7.613], [7.902, 9.92, 9.183], [9.052, 9.514, 4.876], [7.789, 6.811, 6.29], [6.398, 8.065, 0.513], [0.429, 7.738, 9.652], [1.187, 2.699, 10.206], [1.972, 6.66, 1.051], [4.115, 0.843, 7.7], [2.37, 9.327, 8.741], [6.601, 4.705, 5.829], [4.553, 6.382, 2.168], [10.241, 5.583, 7.033], [5.181, 9.319, 8.336], [4.089, 3.078, 4.958], [0.548, 10.301, 6.589], [5.332, 3.188, 1.453], [3.746, 6.108, 5.465], [9.425, 5.466, 10.363], [8.71, 9.841, 1.029], [5.33, 0.288, 9.999], [3.058, 0.676, 3.643], [6.824, 1.172, 0.961], [3.189, 8.839, 2.486], [1.409, 9.728, 0.641], [9.362, 6.164, 4.474], [6.227, 5.4, 0.174], [10.842, 10.659, 9.093], [1.231, 1.964, 7.289], [8.126, 3.489, 0.212], [6.21, 2.031, 3.596], [4.346, 3.791, 7.479], [9.861, 1.519, 10.888], [4.377, 2.852, 10.026], [8.653, 7.173, 1.78], [1.023, 1.152, 1.786], [0.145, 0.534, 4.165], [2.084, 7.201, 7.309], [6.843, 7.239, 3.803], [3.717, 6.707, 9.674], [7.324, 6.756, 9.119], [2.674, 0.767, 9.752], [4.037, 9.053, 10.642], [0.716, 3.684, 4.445], [1.955, 6.426, 3.7], [4.127, 0.947, 1.388], [0.23, 7.916, 5.738], [7.035, 10.159, 6.624], [7.364, 4.838, 2.971], [8.922, 2.114, 2.961], [6.466, 1.985, 6.596], [3.786, 9.018, 5.78], [6.949, 9.971, 3.339], [5.31, 6.59, 7.639], [10.01, 3.15, 8.456], [10.706, 9.015, 2.961]]}}, "structure_relaxed_by_dft": {"cubic_cell_side_angstrom": 10.871, "positions_angstrom": {"Al": [[8.541, 9.863, 7.481], [10.802, 9.6, 4.856], [3.791, 10.294, 9.246], [7.584, 5.731, 4.598], [7.659, 4.972, 10.077], [2.982, 7.094, 2.401], [5.182, 1.725, 0.192], [6.904, 5.8, 7.471], [10.837, 0.748, 7.606], [9.589, 6.961, 6.14], [5.395, 3.376, 6.115]], "Hf": [[4.233, 2.226, 2.982], [2.667, 4.546, 4.564], [0.68, 8.6, 7.845], [8.207, 2.73, 7.574], [8.204, 0.449, 10.631], [8.584, 8.861, 2.887], [1.6, 10.228, 2.658], [2.358, 7.663, 5.368], [10.208, 3.542, 10.548], [2.875, 2.579, 8.711], [5.443, 7.711, 9.528], [6.524, 6.45, 1.839], [0.0, 2.284, 3.096], [3.391, 5.626, 7.697], [0.919, 0.678, 10.648], [7.28, 2.993, 2.053], [0.062, 3.848, 6.595], [6.046, 0.384, 8.064], [2.208, 8.097, 10.492]], "La": [[5.864, 8.289, 5.717], [3.677, 4.69, 0.383], [5.236, 9.869, 1.673], [2.69, 0.332, 5.822], [9.014, 7.901, 10.237], [10.603, 5.987, 2.517], [7.923, 0.836, 4.753]], "O": [[7.415, 1.577, 9.036], [10.723, 3.839, 1.655], [2.473, 4.532, 9.106], [7.363, 4.357, 8.406], [9.235, 2.962, 5.838], [2.941, 3.777, 2.668], [1.704, 9.419, 4.514], [1.966, 4.565, 6.463], [9.131, 0.667, 7.132], [9.464, 8.374, 7.585], [7.871, 9.905, 9.149], [9.024, 9.482, 4.889], [7.766, 6.795, 6.27], [6.385, 8.049, 0.517], [0.419, 7.731, 9.639], [1.202, 2.689, 10.187], [1.944, 6.642, 1.053], [4.1, 0.826, 7.683], [2.368, 9.296, 8.714], [6.582, 4.698, 5.817], [4.536, 6.362, 2.162], [10.205, 5.575, 7.02], [5.178, 9.287, 8.305], [4.068, 3.064, 4.95], [0.54, 10.281, 6.574], [5.309, 3.18, 1.446], [3.751, 6.104, 5.449], [9.413, 5.447, 10.354], [8.67, 9.814, 1.045], [5.32, 0.282, 9.978], [3.055, 0.67, 3.628], [6.802, 1.17, 0.957], [3.181, 8.812, 2.49], [1.403, 9.703, 0.647], [9.343, 6.182, 4.453], [6.215, 5.382, 0.165], [10.808, 10.625, 9.076], [1.233, 1.966, 7.267], [8.109, 3.477, 0.216], [6.19, 2.031, 3.595], [4.334, 3.784, 7.458], [9.846, 1.513, 0.001], [4.375, 2.841, 9.989], [8.635, 7.136, 1.752], [1.036, 1.159, 1.784], [0.137, 0.524, 4.147], [2.094, 7.192, 7.294], [6.854, 7.241, 3.772], [3.696, 6.688, 9.667], [7.311, 6.742, 9.097], [2.672, 0.753, 9.722], [4.031, 9.034, 10.607], [0.719, 3.669, 4.445], [1.941, 6.415, 3.694], [4.101, 0.949, 1.374], [0.24, 7.896, 5.731], [7.012, 10.138, 6.6], [7.35, 4.823, 2.974], [8.9, 2.103, 2.936], [6.453, 1.983, 6.583], [3.783, 9.019, 5.75], [6.924, 9.942, 3.345], [5.296, 6.571, 7.638], [9.996, 3.127, 8.431], [10.667, 8.969, 2.963]]}}, "run_times": ["melt and quench on the learned potential PET-MAD-S 1.6 (with VASP's single points, to correct its pressure), 6 runs (99 to 102 atoms): 6,012 to 7,944 s each on 4 vCPUs (AMD EPYC).", "r²SCAN+rVV10 relaxation in VASP, 6 runs (99 to 102 atoms): 480 to 1,044 s each on 16 vCPUs (AMD EPYC).", "r²SCAN response to a field in VASP, 4 runs (99 to 102 atoms): 1,611 to 2,653 s each on 16 vCPUs (AMD EPYC, Intel Xeon).", "r²SCAN+rVV10 force constants in VASP, 4 runs (99 to 102 atoms): 883 to 1,594 s each on 16 vCPUs (AMD EPYC, Intel Xeon).", "r²SCAN+rVV10 elastic constants in VASP, 6 runs (99 to 102 atoms): 1,042 to 3,255 s each on 16 vCPUs (AMD EPYC, Intel Xeon).", "HSE06 levels in VASP, 4 runs (99 to 102 atoms): 264 to 452 s each on 16 vCPUs (AMD EPYC, Intel Xeon).", "r²SCAN optical spectrum in VASP, 4 runs (99 to 102 atoms): 811 to 1,057 s each on 16 vCPUs (AMD EPYC, Intel Xeon)."]}